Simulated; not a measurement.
{"material": "amorphous Hf₇₅Si₁₃Ge₁₂ oxide", "family": "optical oxide films and glasses", "design": {"base": "Hf", "second": "Si", "second_percent": 13, "third": "Ge", "third_percent": 12, "fourth": null, "fourth_percent": 0}, "nominal_atomic_percent": {"Ge": 4.0, "Hf": 25.0, "O": 66.67, "Si": 4.33}, "method": "One cell of this glass, which learned potentials quenched from the melt and DFT then relaxed. One cell's values scatter about the glass's. Springs kept the hot anions from pairing. So fast a quench leaves more disorder than a real glass has, and the composition may really crystallise or unmix. VASP then calculated the cells in r²SCAN+rVV10 at one k-point, without spin. A learned potential proposes how the ions follow a strain or a field, and directions in which it slides are pinned. That can leave one cell's modulus a fifth too high. The moduli are Voigt's averages, an upper bound. Neighbours are counted within 1.32 times the cation's usual distance to its three nearest anions, and their means are over the cations. The mean bond length averages each kind of bond's median. The formation energy is from the elements' crystals and molecules, with no correction. The electrons' responses are plain r²SCAN's. The spectrum is of independent electrons on a finer mesh, with the empty bands raised by HSE06's shift. Tauc's line is fitted where α is 30,000 to 200,000 per cm, and no gap is given where it ends well below the cells' lowest transitions. The index is at 633 nm, from ε∞ in a finite field, with that spectrum's dispersion.", "check_against_measurements": {"summary": "Against measurements on dense films and bulk glasses of oxides and oxynitrides, this method's mean error, and its root-mean-square error in a change, were: density 1% low and 5% (45 cases); Young's modulus 18% low and 21% (29 cases); index 1% high and 3% (34 cases); dielectric constant κ 3% low and 37% (76 cases); Tauc gap 13% low and 23% (31 cases, and 1 with no value). Over amorphous materials of all sorts, they were 1% high and 2% for 50 bond lengths, and 1% high and 13% for 53 coordination numbers. No formation energy or thermal conductivity was compared.", "properties": {"density": {"bar": "met", "least_change_taken_as_resolved": "12%"}, "Young's modulus": {"bar": "missed, with an error in a change of 21% (23% among films), against a bar of 11% and 64% for predicting no change", "least_change_taken_as_resolved": "26%"}, "refractive index": {"bar": "missed, with an error in a change of 4.1% among films, against a bar of 3.5% and 19% for predicting no change", "least_change_taken_as_resolved": "7%"}, "dielectric constant κ": {"bar": "missed, with an error in a change of 37% (45% among films), against a bar of 15% and 90% for predicting no change", "least_change_taken_as_resolved": "57%"}, "Tauc gap": {"bar": "missed, with an error in a change of 23%, against a bar of 9% and 39% for predicting no change", "least_change_taken_as_resolved": "26%"}, "mean bond length": {"bar": "missed, with an error in a change of 2.7% among films, against a bar of 2% and 22% for predicting no change", "least_change_taken_as_resolved": "4%"}, "mean coordination number": {"bar": "missed, with an error in a change of 13% (15% among films), against a bar of 10% and 69% for predicting no change", "least_change_taken_as_resolved": "17%"}}}, "atoms_in_the_cell": {"Ge": 4, "Hf": 25, "O": 66, "Si": 4}, "density_g_per_cm3": 7.592, "youngs_modulus_gpa": 129.273, "mean_coordination": 5.818, "mean_bond_length_angstrom": 2.032, "formation_energy_ev_per_atom": -3.367, "static_dielectric_constant": 11.941, "refractive_index": 1.937, "tauc_gap_ev": 5.508, "bulk_modulus_gpa": 96.597, "shear_modulus_gpa": 50.618, "electronic_dielectric_constant": 3.656, "hse06_gap_between_levels_at_gamma_ev": 5.253, "failures": [], "structure_from_the_learned_potential": {"cubic_cell_side_angstrom": 10.917, "positions_angstrom": {"Ge": [[9.005, 7.464, 9.284], [5.649, 6.442, 0.021], [3.27, 7.845, 3.52], [3.484, 3.48, 4.314]], "Hf": [[6.061, 6.033, 7.915], [1.102, 4.146, 9.507], [8.646, 10.127, 10.57], [6.43, 9.021, 5.688], [7.482, 7.313, 2.894], [8.624, 4.556, 9.936], [0.045, 8.665, 2.862], [2.979, 10.243, 7.153], [8.156, 10.796, 2.75], [6.992, 3.74, 2.409], [3.568, 3.153, 7.202], [2.41, 6.88, 0.414], [2.808, 6.145, 7.187], [3.394, 3.701, 0.938], [3.596, 1.1, 9.816], [5.45, 5.646, 4.926], [10.42, 5.426, 1.414], [2.725, 10.178, 1.089], [5.431, 1.113, 1.296], [5.731, 9.226, 8.847], [6.742, 1.723, 8.436], [6.701, 2.027, 5.13], [0.964, 8.371, 8.876], [10.171, 5.8, 6.783], [9.817, 2.433, 7.36]], "O": [[3.02, 1.319, 7.876], [5.382, 3.261, 1.322], [2.048, 8.726, 10.561], [5.012, 7.43, 9.606], [4.151, 0.116, 2.734], [1.626, 8.104, 4.005], [10.165, 3.663, 5.803], [6.568, 5.509, 3.109], [6.545, 4.875, 6.434], [1.153, 10.123, 2.187], [4.328, 4.908, 8.154], [4.542, 8.92, 4.251], [9.927, 0.476, 9.803], [8.481, 0.883, 4.495], [7.103, 10.775, 8.995], [6.744, 7.252, 4.821], [6.458, 7.389, 1.2], [10.263, 0.668, 6.45], [8.282, 4.429, 1.111], [3.318, 8.27, 1.77], [7.181, 9.287, 3.428], [1.649, 4.909, 0.584], [2.735, 3.708, 2.813], [5.7, 0.223, 4.881], [4.141, 5.693, 0.593], [1.034, 10.351, 8.264], [3.983, 6.31, 3.619], [1.731, 6.367, 9.293], [1.674, 0.465, 10.5], [4.641, 10.51, 0.232], [10.411, 3.952, 10.819], [9.407, 9.793, 1.551], [2.83, 3.139, 9.922], [2.996, 10.66, 5.217], [0.787, 7.071, 1.558], [9.403, 7.08, 2.519], [5.489, 2.246, 6.921], [10.213, 7.534, 7.886], [5.019, 9.78, 6.958], [7.636, 8.455, 9.867], [5.33, 3.462, 4.215], [3.002, 2.292, 5.424], [2.4, 8.27, 7.431], [6.665, 8.016, 7.498], [3.573, 4.728, 5.62], [10.139, 8.789, 9.952], [8.158, 9.861, 6.178], [5.454, 1.881, 9.978], [7.295, 0.202, 0.88], [9.172, 5.815, 5.059], [8.255, 6.032, 8.349], [10.32, 4.386, 3.118], [1.919, 4.227, 7.638], [4.635, 6.832, 6.475], [7.948, 1.946, 6.722], [6.788, 1.634, 2.85], [0.499, 2.115, 8.697], [8.328, 2.766, 9.034], [3.873, 10.158, 8.977], [1.035, 6.211, 6.252], [9.951, 9.815, 4.247], [9.51, 6.332, 10.587], [3.414, 1.64, 0.955], [10.23, 4.409, 8.311], [6.549, 5.256, 9.993], [8.059, 3.485, 4.203]], "Si": [[9.444, 4.324, 4.467], [9.316, 10.734, 5.463], [0.541, 0.606, 9.336], [4.277, 10.565, 4.273]]}}, "structure_relaxed_by_dft": {"cubic_cell_side_angstrom": 10.9, "positions_angstrom": {"Ge": [[8.995, 7.458, 9.27], [5.644, 6.437, 0.033], [3.266, 7.83, 3.521], [3.466, 3.477, 4.306]], "Hf": [[6.055, 6.037, 7.903], [1.104, 4.147, 9.489], [8.625, 10.104, 10.55], [6.406, 9.003, 5.688], [7.472, 7.314, 2.904], [8.616, 4.547, 9.925], [0.032, 8.642, 2.845], [2.961, 10.229, 7.129], [8.163, 10.785, 2.754], [6.978, 3.734, 2.403], [3.563, 3.148, 7.195], [2.413, 6.868, 0.409], [2.803, 6.142, 7.169], [3.393, 3.682, 0.927], [3.596, 1.092, 9.795], [5.451, 5.631, 4.914], [10.423, 5.414, 1.408], [2.716, 10.16, 1.076], [5.436, 1.098, 1.301], [5.694, 9.228, 8.856], [6.738, 1.718, 8.419], [6.699, 2.032, 5.123], [0.964, 8.346, 8.857], [10.129, 5.798, 6.77], [9.804, 2.438, 7.368]], "O": [[3.011, 1.312, 7.857], [5.375, 3.244, 1.312], [2.044, 8.71, 10.539], [4.984, 7.422, 9.603], [4.158, 0.107, 2.719], [1.617, 8.091, 3.997], [10.132, 3.668, 5.804], [6.561, 5.506, 3.098], [6.537, 4.855, 6.429], [1.148, 10.096, 2.169], [4.314, 4.92, 8.147], [4.545, 8.908, 4.248], [9.898, 0.479, 9.769], [8.461, 0.887, 4.505], [7.09, 10.753, 8.989], [6.739, 7.235, 4.826], [6.447, 7.395, 1.209], [10.254, 0.676, 6.454], [8.268, 4.429, 1.105], [3.327, 8.251, 1.765], [7.17, 9.283, 3.431], [1.651, 4.9, 0.58], [2.725, 3.707, 2.797], [5.687, 0.235, 4.883], [4.14, 5.672, 0.603], [1.028, 10.326, 8.253], [3.977, 6.289, 3.619], [1.722, 6.352, 9.283], [1.67, 0.47, 10.482], [4.646, 10.485, 0.207], [10.398, 3.935, 10.805], [9.398, 9.761, 1.546], [2.836, 3.134, 9.896], [2.974, 10.638, 5.189], [0.797, 7.062, 1.56], [9.388, 7.062, 2.502], [5.478, 2.249, 6.918], [10.192, 7.537, 7.865], [4.997, 9.777, 6.953], [7.611, 8.428, 9.872], [5.322, 3.458, 4.193], [2.993, 2.281, 5.42], [2.4, 8.25, 7.412], [6.644, 8.013, 7.504], [3.576, 4.716, 5.622], [10.129, 8.782, 9.944], [8.143, 9.84, 6.177], [5.448, 1.888, 9.95], [7.285, 0.186, 0.887], [9.15, 5.818, 5.029], [8.245, 6.025, 8.323], [10.313, 4.37, 3.11], [1.911, 4.221, 7.623], [4.64, 6.833, 6.459], [7.941, 1.94, 6.719], [6.791, 1.632, 2.844], [0.508, 2.119, 8.688], [8.318, 2.762, 9.027], [3.839, 10.132, 8.961], [1.019, 6.197, 6.25], [9.932, 9.806, 4.238], [9.531, 6.314, 10.555], [3.416, 1.625, 0.945], [10.215, 4.408, 8.301], [6.551, 5.258, 9.98], [8.041, 3.484, 4.194]], "Si": [[9.432, 4.318, 4.456], [9.304, 10.718, 5.468], [0.536, 0.604, 9.318], [4.273, 10.556, 4.266]]}}, "run_times": ["melt and quench on the learned potential PET-MAD-S 1.6, 6 runs (99 to 102 atoms): 4,817 to 18,138 s each on 4 vCPUs (AMD EPYC, Intel Xeon).", "r²SCAN+rVV10 relaxation in VASP, 6 runs (99 to 102 atoms): 517 to 1,425 s each on 16 vCPUs (AMD EPYC, Intel Xeon).", "r²SCAN response to a field in VASP, 4 runs (99 to 102 atoms): 1,043 to 2,814 s each on 16 vCPUs (AMD EPYC, Intel Xeon).", "r²SCAN+rVV10 force constants in VASP, 4 runs (99 to 102 atoms): 965 to 1,401 s each on 16 vCPUs (AMD EPYC, Intel Xeon).", "r²SCAN+rVV10 elastic constants in VASP, 6 runs (99 to 102 atoms): 1,525 to 2,377 s each on 16 vCPUs (AMD EPYC, Intel Xeon).", "HSE06 levels in VASP, 4 runs (99 to 102 atoms): 199 to 307 s each on 16 vCPUs (AMD EPYC, Intel Xeon).", "r²SCAN optical spectrum in VASP, 4 runs (99 to 102 atoms): 556 to 785 s each on 16 vCPUs (AMD EPYC, Intel Xeon)."]}